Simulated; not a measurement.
{"formula": "Ba5Rh2", "space_group": "C2/c", "property": "plasma frequency and Fermi velocity", "method": {"name": "r²SCAN", "program": "The DFT code and BoltzTraP2 26.3.1", "known_error": "In our tests on 28 metals, its plasma frequencies missed the measured ones by 13% in the median and were mostly too high, most of all in the magnets Fe and FeSn, at 1.7 and 2.6 times the measured."}, "notes": ["BoltzTraP2 interpolated the bands from 814 irreducible k-points. The sums over the Fermi surface are at 300 K, without spin–orbit coupling. The plasma frequency is Drude's, unscreened. All electrons are taken to have one mean free path λ, which isn't calculated. Correlations that make electrons heavier are left out."], "structure": {"cell": {"a": 17.97, "b": 7.445, "c": 8.2, "beta": 93.37}, "sites": [["Ba", "4e", 0, 0.0484, 0.25], ["Ba", "8f", 0.0902, 0.406, 0.9065], ["Ba", "8f", 0.211, 0.0729, 0.3345], ["Rh", "8f", 0.1089, 0.2293, 0.5744]], "relaxed_in": "r²SCAN", "starting_structure": "a calculated one from the Open Quantum Materials Database"}, "values": {"plasma_frequency_eV": 1.69, "rms_fermi_velocity_1e5_m_per_s": 2.49, "resistivity_times_mean_free_path_1e-16_ohm_m2": 45.3, "lowest_plasma_frequency_eV": 1.46, "highest_plasma_frequency_eV": 1.99, "resistivity_times_mean_free_path_along_best_axis_1e-16_ohm_m2": 33.7, "resistivity_times_mean_free_path_along_worst_axis_1e-16_ohm_m2": 58.2}, "ground_state": {"method": "r²SCAN", "program": "dft", "energy_above_hull_meV_per_atom": 44, "magnetic_order": "none"}, "notes_on_the_results": {"notes": ["The plasma frequency is 1.99 eV along b, 1.58 at 3° from c and 1.46 at 3° from the normal to the bc plane, with a root mean square of 1.69. On their own k-mesh, these sums have 0.70 states per eV and atom at the Fermi level.", "The resistivity times λ is 33.7 × 10⁻¹⁶ Ω m² along b, 51.5 at 6° from the normal to the ab plane and 58.2 at 6° from a, with a harmonic mean of 45.3."]}, "run_times": {"this_property": ["r²SCAN single point with band energies, 7 runs (14 atoms, 100 k-points): from 19 s (bands at 50 k-points) to 80 s (bands at 814 k-points) on 16 vCPUs (AMD EPYC), summing to 5.1 min.", "BoltzTraP2, band interpolation and Boltzmann transport, 4 runs (14 atoms): from 2 s (7 bands, 50 irreducible k-points) to 5 s (8 bands, 814 irreducible k-points) on 4 vCPUs (AMD EPYC), summing to 12 s.", "Together these used 83 vCPU-minutes."]}}